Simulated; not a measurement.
{"formula": "Pt2PdIn", "space_group": "P2_1/m", "property": "electric field gradients and quadrupole couplings", "method": {"name": "r²SCAN", "program": "our DFT code", "known_error": "These runs use's own PAW data, which differ from the ground state's."}, "notes": ["The gradients are for atoms at rest. Vzz is the tensor's principal value of largest size. A coupling is the size of eQVzz/h, for the isotope's tabulated quadrupole moment Q (Stone, IAEA, INDC(NDS)-0833, 2021). A site's number counts its element's sites in the structure's order.", "Spin–orbit coupling is left out, which can move the gradients at and beside Pt and In. In our tests it moved some heavy elements' by next to nothing, and Bi's in Bi₂Se₃ by over half."], "caution": "Some of these results are doubtful; see the notes after them.", "structure": {"cell": {"a": 5.588, "b": 4.126, "c": 5.652, "beta": 95.02}, "sites": [["Pt", "2e", 0.1173, 0.25, 0.3822], ["Pt", "2e", 0.6209, 0.25, 0.3564], ["Pd", "2e", 0.1428, 0.25, 0.8778], ["In", "2e", 0.6535, 0.25, 0.8515]], "relaxed_in": "r²SCAN", "starting_structure": "a calculated one from the Alexandria database"}, "values": {"sites": {"Pt1": {"Vzz_1e21_V_per_m2": 2.1, "asymmetry": 0.83, "Vzz_axis": "along b"}, "Pt2": {"Vzz_1e21_V_per_m2": 10.8, "asymmetry": 0.46, "Vzz_axis": "at 58° to its shortest bond (to In)"}, "Pd": {"Vzz_1e21_V_per_m2": 5.59, "asymmetry": 0.27, "isotope": "105Pd", "quadrupole_coupling_size_MHz": 89.1, "highest_NQR_line_MHz": 26.4}, "In": {"Vzz_1e21_V_per_m2": 5.59, "asymmetry": 0.23, "isotope": "115In", "quadrupole_coupling_size_MHz": 104, "highest_NQR_line_MHz": 17.3}}}, "ground_state": {"method": "r²SCAN", "program": "our DFT code", "energy_above_hull_meV_per_atom": 50, "magnetic_order": "none"}, "notes_on_the_results": {"notes": ["At Pt1, a coarser mesh of k-points changes the gradient by 6%.", "By Löwdin's projections in our DFT code, Pt1's d orbitals hold 9.08 electrons, and dxy + dx²−y² − (dxz + dyz)/2 − dz² is −0.03, with z along the axis of Vzz; Pt2's d orbitals hold 9.09 electrons, and dxy + dx²−y² − (dxz + dyz)/2 − dz² is −0.02, with z along the axis of Vzz. These counts move charge from anions to cations, so they compare only between sites with like neighbours, and to about 0.03 electron. A positive imbalance makes Vzz more positive, but uneven p orbitals, which aren't counted, often outweigh it.", "The gradient at Pt1, Pt2 and Pd is what is left of large parts that cancel. In our repeats of gradients over 0.3 × 10²¹ V/m² that passed our other checks, our DFT code's and VASP's sizes differed by over a quarter at 3 of 36 sites of Pd.", "At Pd and In, a coarser mesh of k-points may change the gradient by up to a quarter, or by 0.04 × 10²¹ V/m² where it is small.", "We haven't compared a gradient at Pt1 and Pt2 with measurement, so the known error doesn't cover it.", "Where the asymmetry is near 1, Vzz's sign and axis say little.", "The remaining notes are on the crystal's structure and ground state.", "Another structure of this formula, one from Alexandria in space group P4/mmm, lies 45 meV per atom below the crystal."]}, "run_times": {"this_property": ["Our DFT code, r²SCAN single point with electric field gradients (8 atoms, 3,080 k-points): 69 s on 16 vCPUs (Intel Xeon).", "Our DFT code, r²SCAN single point with electric field gradients on a coarser k-mesh as a check (8 atoms, 1,452 k-points): 86 s on 4 vCPUs (Intel Xeon).", "Our DFT code, r²SCAN single point (8 atoms, 660 k-points): 20 s on 16 vCPUs (Intel Xeon).", "Together these used 29 vCPU-minutes."]}}